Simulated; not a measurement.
{"fragment": "CH3N(C)CCHN(CH2)CH2", "formula": "C6H8N2", "face": "δ-Ni₂Si(100)", "about": "Part of a network of reactions for the thermal atomic layer deposition of Ni2Si on itself. The slab was cut from the crystal at rev-vdW-DF2's lattice (a = 5.016, b = 3.715, c = 7.040 Å), and is 6.9 Å thick, with its lowest 44% of atoms held and Ni outermost. In rev-vdW-DF2 it had the lowest surface energy, by only 1 to 3%, of 57 endings of 9 low-index faces that aren't polar, each in its smallest cell, at chemical potentials midway between those of the film's equilibria with its two neighbouring solids. In rev-vdW-DF2's tests of this slab with Cl, CO and an adatom, a finer k-mesh than the energies' moved an energy of adsorption by up to 0.007 eV (0.5%), a wider cell (where the site was the same) by 0.009 eV (0.7%), and more held layers by 0.07 eV (5.0%), where the percentages are of those energies' mean size. The film is taken to be this form of the crystal, though it may grow in another, or be amorphous.", "method": "Plane-wave PAW DFT. rev-vdW-DF2 made the structures and vibrations, from starts that learned potentials proposed, and r²SCAN+rVV10, optB88-vdW and RPBE are single points on those structures. optB88-vdW is close kin to rev-vdW-DF2, so their agreement shows little, and RPBE has no dispersion, so it binds large fragments too weakly. A star marks what is adsorbed. Each fragment is alone in its cell on a clean face, where a film that grows is crowded and rough. Energies are electronic, with no zero-point energy unless they say so. The slab is Ni48Si24, with its lowest 32 atoms held, in a cell of 1.05 nm² by 22.5 Å, with a dipole correction. Its k-mesh is 2×2 shifted for structures and 3×3 for energies, which are extrapolated from a Gaussian smearing of 0.2 eV. Each energy had a search for lower electronic states. rev-vdW-DF2's also tested for a magnet, and the other methods have spin only where it found one. Free molecules and solids were relaxed in rev-vdW-DF2 too, in cells and meshes of their own, and each method has one cutoff for them and the slab. Atoms count as bonded within 1.22 times the sum of their covalent radii plus 0.1 Å, and hollows of different stacking aren't told apart. Wavenumbers are with the slab held still, so by the reduced mass the stretch of a bond to one of its atoms is too low, by up to about half where that atom is much the lighter.", "search": "The learned potential PET-MAD relaxed 112 starts, which were made by docking it at random sites. It then tried 96 changes to the lowest. Another learned potential relaxed 144 more starts. DFT relaxed 5 of the proposed structures.", "known_errors": ["Against 9 binding energies of H, O and small molecules on Ru, Rh and Ir, derived from measurements, the mean absolute error was 0.33 eV (29% of the mean size) in rev-vdW-DF2, 0.49 (43%) in r²SCAN+rVV10, 0.33 (29%) in optB88-vdW and 0.29 (25%) in RPBE. In rev-vdW-DF2, all of them were too strong. RPBE's error is mostly that of NH₃ and two alkanes, which it binds too weakly or not at all. In rev-vdW-DF2, 7 differences between them of over 0.2 eV (0.61 on average) were 25% off, and 100% had the right sign. So rev-vdW-DF2 missed our pass mark (0.2 eV and 25%, with differences under 50% off and 85% right in sign). Trends between faces are barely tested. No measured case had a halogen, a precursor or a large ligand, or was on Mo or a compound.", "A random 75 early fragments were searched again, about three times as hard and from another seed. In rev-vdW-DF2 that found a state over 0.1 eV lower (3% of a mean formation energy) in 6 of them, by at most 0.8 eV. The larger ones among them had had about 50 to 65 starts on PET-MAD, where later ones have 112."], "first_starts_that_became_something_else_on_PET-MAD": {"cyclo[C(CHN(CH2)2)CN(CH3)]*": 4, "cyclo[CCH2N(CH2)CHCN(CH3)]*": 2, "cyclo[CCH(N(CH2)2)CN(CH3)]*": 1, "cyclo[CCHN(CH2)2CN(CH3)]*": 1}, "formation_energy_eV": {"reaction": "6 CH4(g) + 2 NH3(g) → CH3N(C)CCHN(CH2)CH2* + 11 H2(g)", "rev-vdW-DF2": 8.11, "r²SCAN+rVV10": 9.05, "optB88-vdW": 8.18, "RPBE": 10.95, "range": "2.84 eV, 31% of their mean size (0.94 eV without RPBE)", "signs": "agree"}, "in_rev-vdW-DF2": {"bonded": "C to 2 Ni and 1 Si; C to 2 Ni; C to 1 Ni (×3)", "bonds_to_the_slab_Å": {"C1–Ni(s)": [1.89, 1.93], "C1–Si(s)": [1.95], "C7–Ni(s)": [1.95, 2.03], "C8–Ni(s)": [2.17], "C11–Ni(s)": [2.05], "C14–Ni(s)": [1.99]}, "own_bonds_Å": {"C1–N2": 1.37, "N2–C3": 1.46, "N2–C7": 1.41, "C7–C8": 1.42, "C8–N10": 1.4, "N10–C11": 1.42, "N10–C14": 1.42}, "bader_charge_e": -1.18, "bader_charges_e": {"C1": -0.43, "N2": -1.08, "C3": 0.33, "C7": 0.11, "C8": 0.28, "N10": -1.08, "C11": 0.2, "C14": 0.2}, "work_function_eV": {"clean": 4.95, "with_it": 3.94}, "d_band_centre_of_the_bonded_atoms_when_clean_eV": -1.48, "largest_move_of_a_slab_atom_Å": 0.52, "wavenumbers_cm-1": "69 119 159 183 199 228 278 309 323 328 380 400 457 489 507 520 569 594 644 683 712 844 875 916 974 1016 1073 1079 1085 1167 1195 1249 1256 1330 1380 1387 1396 1424 1426 1445 2922 2933 2957 3000 3032 3046 3058 3064", "poses_and_their_eV_above_it_on_the_structures_mesh": [["C to 2 Ni and 1 Si; C to 2 Ni; C to 1 Ni (×3)", 0.0], ["C to 3 Ni and 1 Si; C to 1 Ni and 1 Si; C to 1 Si; C to 1 Ni", 0.22], ["C to 2 Ni and 1 Si; C to 2 Ni (×2); C to 1 Ni; H to 1 Ni", 0.24], ["C to 3 Ni and 1 Si; C to 1 Si; N to 1 Ni; C to 1 Ni (×2)", 0.27]], "structure_Å": "C1 0.00 0.00 0.72; N2 -0.65 0.76 1.66; C3 -0.60 0.36 3.07; H4 -0.70 1.25 3.71; H5 0.36 -0.13 3.26; H6 -1.41 -0.35 3.30; C7 -1.54 1.76 1.21; C8 -2.78 1.92 1.89; H9 -3.12 1.19 2.64; N10 -3.58 3.07 1.88; C11 -3.10 4.35 1.49; H12 -3.66 5.13 2.04; H13 -2.02 4.43 1.61; C14 -4.99 2.90 1.94; H15 -5.27 1.91 2.32; H16 -5.48 3.73 2.47; Si(s) -0.59 0.45 -1.07; Ni(s) 1.61 0.03 -0.34; Ni(s) -0.07 -1.79 0.11; Ni(s) -1.15 2.64 -0.49; Ni(s) -2.91 0.92 -0.03; Ni(s) -3.68 5.06 -0.35; Ni(s) -5.53 3.21 0.04"}, "run_times": ["a search for a fragment's poses with the learned potential PET-MAD (88 atoms): 1,326 s on 16 vCPUs (Intel Xeon).", "relaxations with a learned potential, and not DFT (88 atoms): 21 s on one shared H100.", "rev-vdW-DF2 relaxation of a slab, 6 runs (72 to 88 atoms): 23 to 264 s each on 16 vCPUs (AMD EPYC).", "rev-vdW-DF2 single point on a slab, with a search for lower electronic states, 3 runs (72 to 88 atoms): 21 to 263 s each on 16 vCPUs (AMD EPYC).", "r²SCAN+rVV10 single point on a slab, with a search for lower electronic states, 2 runs (72 to 88 atoms): 89 to 194 s each on 16 vCPUs (AMD EPYC, Intel Xeon).", "optB88-vdW single point on a slab, with a search for lower electronic states, 2 runs (72 to 88 atoms): 32 to 42 s each on 16 vCPUs (AMD EPYC).", "RPBE single point on a slab, with a search for lower electronic states, 2 runs (72 to 88 atoms): 26 to 54 s each on 16 vCPUs (AMD EPYC).", "rev-vdW-DF2 force constants of an adsorbate by finite differences in the DFT code, 3 runs (88 atoms): 575 to 714 s each on 16 vCPUs (Intel Xeon)."]}